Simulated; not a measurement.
{"formula": "Sc11Ir4", "space_group": "Fm-3m", "property": "Mössbauer parameters", "of": {"nucleus": "193Ir"}, "method": {"name": "r²SCAN", "program": "dft", "known_error": "These runs use's own PAW data, which differ from the ground state's."}, "notes": ["Spin–orbit coupling is left out, which can move the gradients at and beside Ir. In our tests it moved some heavy elements' by next to nothing, and Bi's in Bi₂Se₃ by over half."], "values": {"sites": {"Ir1": {"isomer_shift_mm_per_s": 2.46, "quadrupole_splitting_mm_per_s": 0}, "Ir2": {"isomer_shift_mm_per_s": 3.0, "quadrupole_splitting_mm_per_s": 0}, "Ir3": {"isomer_shift_mm_per_s": 1.76, "quadrupole_splitting_mm_per_s": 4.11, "Vzz_1e21_V_per_m2": 25.0, "asymmetry": 0.64, "Vzz_axis": "along ⟨100⟩"}}, "mean_isomer_shift_mm_per_s": 2.01}, "structure": {"cell": {"a": 13.35}, "sites": [["Sc", "24e", 0.1978, 0, 0], ["Sc", "32f", 0.1566, 0.1566, 0.1566], ["Sc", "32f", 0.3827, 0.3827, 0.3827], ["Ir", "4a", 0, 0, 0], ["Ir", "4b", 0.5, 0.5, 0.5], ["Ir", "24d", 0, 0.25, 0.25]], "relaxed_in": "r²SCAN", "starting_structure": "a measured one from the Crystallography Open Database"}, "ground_state": {"method": "r²SCAN", "program": "dft", "energy_above_hull_meV_per_atom": 0, "magnetic_order": "none"}, "notes_on_the_results": {"notes": ["The parameters are for atoms at rest. Velocities are for the γ ray of 73 keV. The splitting has the sign of eQVzz, for the ground level's tabulated quadrupole moment Q of +751 mb (Stone, IAEA, INDC(NDS)-0833, 2021). A site's number counts its element's sites in the structure's order.", "By Löwdin's projections in the DFT code, Ir1's d orbitals hold 7.99 electrons; Ir2's d orbitals hold 8.11 electrons; Ir3's d orbitals hold 8.11 electrons, and dxy + dx²−y² − (dxz + dyz)/2 − dz² is −0.02, with z along the axis of Vzz. These counts move charge from anions to cations, so they compare only between sites with like neighbours, and to about 0.03 electron. A positive imbalance makes Vzz more positive, but uneven p orbitals, which aren't counted, often outweigh it.", "The isomer shift is against Ir metal, from the density at the nucleus by a straight line that is fitted to the measured shifts of 7 sites. So few sites make the known error itself unsure, and five of them are complex ions, which we calculated in salts of our own choice."]}, "run_times": {"this_property": ["r²SCAN single point with electric field gradients (30 atoms, 6×6×6 k-mesh): 69 s on 4 vCPUs (Intel Xeon).", "r²SCAN single point with electric field gradients on a coarser k-mesh as a check (30 atoms, 5×5×5 k-mesh): 80 s on 4 vCPUs (Intel Xeon).", "r²SCAN single point (30 atoms, 6×6×6 k-mesh): 27 s on 16 vCPUs (AMD EPYC).", "Together these used 17 vCPU-minutes."]}}